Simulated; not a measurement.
{"formula": "GaN", "space_group": "P4_2/mnm", "property": "dielectric response", "method": {"name": "r²SCAN perturbation theory, at 0 K", "program": "dft", "known_error": "In our tests against measurements, in r²SCAN, electronic permittivities of main-group and closed-shell compounds were typically 4% too high (65 crystals), and static ones under 20 were 4% off (85, mostly measured at room temperature)."}, "notes": ["The indices and the reflectance, at normal incidence, hold well below the gap and above the vibrations, and the polarisability is by Clausius and Mossotti's relation. A single permittivity is a mean over directions, and the single index and the reflectance follow from the mean electronic permittivity. The principal indices are listed lowest first, and the birefringence is their spread.", "Tensors have x along a and y in the plane of a and b, and a Born tensor is that of the atom at its site's listed position, with a row for each direction of the field.", "The listed frequencies are harmonic, at Γ and transverse, with each degenerate set given once. Stability away from Γ wasn't calculated.", "The remaining notes are on the crystal's structure and ground state.", "The gap in r²SCAN is typically 20 to 30% too narrow, by our tests."], "caution": "Some of these results are doubtful; see the notes after them.", "structure": {"cell": {"a": 5.468, "c": 3.182}, "sites": [["Ga", "4f", 0.1792, 0.1792, 0], ["N", "4g", 0.1828, 0.8172, 0]], "relaxed_in": "r²SCAN", "starting_structure": "a calculated one from the Alexandria database"}, "values": {"static_permittivity": 9.58, "electronic_permittivity": 5.26, "ionic_permittivity": 4.32, "refractive_index": 2.29, "principal_refractive_indices": [2.291, 2.294, 2.294], "birefringence": 0.003, "reflectance_below_the_gap": 0.154, "electronic_polarisability_Å3_per_formula_unit": 3.33, "static_permittivity_tensor": [[10.1, 0, 0], [0, 10.1, 0], [0, 0, 8.44]], "electronic_permittivity_tensor": [[5.26, 0, 0], [0, 5.26, 0], [0, 0, 5.25]], "born_charges_e": [{"site": "Ga", "mean": 2.65, "tensor": [[2.67, 0.28, 0], [0.28, 2.67, 0], [0, 0, 2.62]]}, {"site": "N", "mean": -2.65, "tensor": [[-2.67, 0.35, 0], [0.35, -2.67, 0], [0, 0, -2.62]]}], "infrared_active_frequencies_cm-1": [288, 493, 617, 641], "permittivity_that_each_adds": [0.07, 2.73, 1.06, 0.46], "other_optical_frequencies_cm-1": [81, 130, 197, 227, 236, 354, 391, 586, 613, 658, 671, 751], "highest_polar_longitudinal_frequency_cm-1": 783}, "measured": ["Measured on GaN (P63mc): electronic permittivity 5.35.", "Measured on GaN (P63mc): electronic permittivity 5.3.", "Measured on GaN (P63mc): electronic permittivity 5.5.", "Measured on GaN (F-43m): highest zone-centre phonon 552 cm⁻¹.", "Measured on GaN (wurtzite, P63mc): refractive index 2.33 (visible range).", "Measured on GaN (hexagonal, P63mc): refractive index 2.33 (at 1240 nm, at 1 eV).", "Measured on GaN (hexagonal, P63mc): refractive index 2.4.", "Measured on GaN (wurtzite, P63mc): static permittivity 8.9 (298 K).", "Measured on GaN (wurtzite, P63mc): static permittivity 10.", "Measured on GaN (P63mc): zone-centre LO phonon 744 cm⁻¹ (298 K).", "Measured on GaN (wurtzite, P63mc): zone-centre LO phonon 735 cm⁻¹ (298 K, A1, Raman).", "Measured on GaN (wurtzite, P63mc): zone-centre LO phonon 746 cm⁻¹ (E1 (E perpendicular to c))."], "ground_state": {"method": "r²SCAN", "program": "dft", "energy_above_hull_meV_per_atom": 56, "magnetic_order": "none"}, "notes_on_the_results": {"notes": ["The k-mesh may be coarse for the vibrations. It wasn't refined further, since a small error in their forces would change the static permittivity by under 4%.", "Of the 4.32 that the ions add to the mean permittivity, 2.73 comes from the vibration at 493 cm⁻¹ (kinetic energy 83% N and 17% Ga), 1.06 from that at 617 cm⁻¹ (83% N and 17% Ga) and 0.46 from that at 641 cm⁻¹ (97% N). The polar vibrations' mean frequency, weighted by what each adds and taken over inverse squares, is 530 cm⁻¹.", "The lowest optical vibration's kinetic energy is 85% Ga and 15% N, and the highest one's 100% N.", "The structure's symmetry forbids piezoelectricity.", "The remaining notes are on the crystal's structure and ground state.", "The crystal lies 56 meV per atom above another structure of this formula, one from the Materials Project in space group P6_3mc."]}, "run_times": {"this_property": ["r²SCAN DFPT Γ-point phonons, permittivity and Born charges with their ground state (8 atoms, 160 k-points, further k-points of its own for the field's response): 14 s on 16 vCPUs (AMD EPYC)."]}}